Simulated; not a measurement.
{"material": "amorphous SiO₂/largely crystalline HfO₂ with an oxide layer of 75% W and 25% Nb", "family": "dipole layers between amorphous silica and largely crystalline hafnia", "design": {"dopant": "W", "codopant": "Nb", "share": 25}, "added_cations_1e14_per_cm2": {"Nb": 1.81, "W": 5.44}, "method": "Learned potentials made this structure. NEP89 quenched the two films, and PET-MAD relaxed them, and then, with every mass set to 25 u, melted the middle of the stack at 5000 K, held it at 3200 K for 4.5 ps, cooled it to 1400 K in 9 ps and then to 100 K, and relaxed it. r²SCAN at 500 eV (PAW, Γ point, dipole correction) then relaxed it for up to 12 steps, towards 0.12 eV/Å. Atoms tagged 0 stayed where the potentials put them, and those tagged 2 moved as one body. The undoped stacks' and crystalline oxides' values were calculated beforehand in the DFT code, with the same PAW files. A threshold shift is the vacuum step of a blank, which is the same stack with a layer of HfO₂, less this stack's.", "check_against_measurements": "This method missed its check: for six elements, differences between mean shifts were 0.32 V off, where 0.25 was allowed and predicting no change gives 0.44. That supports a large change's direction, and not its size. The other quantities are unchecked. No measured shift was compared for Nb. No measured shift was compared for W.", "limits": "There is no silicon channel, gate metal or fixed charge, and the layer was put at the interface by hand. The potentials have no explicit long-range electrostatics. PET-MAD's energies favour large dipoles more than r²SCAN's do, so it probably exaggerates differences between layers. The slab's free faces can set its gap. The melt's height is fixed by an assumed volume for each oxide, which the added thickness mostly repeats.", "note": "This is one small glass. Its step scatters from glass to glass by 0.6 to 1.2 V, depending on the layer, so only the mean of many is a prediction. A state's shares are as the DFT code divides it among the atoms, and another division would give other shares.", "zero_of_the_shifts": "The blank only adds HfO₂ to HfO₂, which should shift nothing, yet its vacuum step lies 0.26 ± 0.05 V from that of the stack with no layer, for an unknown cause. So the zero of these shifts is unsure by about that much, and those from the blank were mostly more negative than the measured ones. This layer's mean shift is negative from the blank and positive from the stack with no layer, so the calculation doesn't show which way it moves a threshold.", "threshold_shift_of_all_cells_V": {"mean": -0.154, "standard_error": 0.077, "cells": 127, "mean_from_the_stack_with_no_layer": 0.11}, "r2SCAN": {"vacuum_step_hafnia_less_silica_eV": -2.433, "slab_gap_eV": 2.842, "highest_filled_state_shares": {"O": 0.97, "Si": 0.0, "Hf": 0.0, "Nb": 0.0, "W": 0.02}, "lowest_empty_state_shares": {"O": 0.35, "Si": 0.0, "Hf": 0.03, "Nb": 0.0, "W": 0.62}, "threshold_shift_V": 0.807, "largest_force_left_eV_per_angstrom": 0.053, "dopants": {"Nb": {"effective_coordination_number": 4.77, "oxygen_bond_angstrom": 1.917, "share_of_its_oxygens_on_Si": 0.09, "share_of_its_oxygens_on_Hf": 0.73}, "W": {"effective_coordination_number": 4.19, "oxygen_bond_angstrom": 1.808, "share_of_its_oxygens_on_Si": 0.13, "share_of_its_oxygens_on_Hf": 0.35}}, "Si_O_Si_bridges": 46, "oxygens_on_one_Si": 4, "O_O_bonds": 0}, "structure_from_the_learned_potentials": {"cell_angstrom": [10.5, 10.5, 31.0], "elements": "O O O Si O Si Si Si O O O O O O Si O Si Si O O O O O O Si O Si O O Si Si Si O Si O O O Si Si O O O O O O O O Si O O O Si O Si O O O O O O Si O Si O Si O Si O Si O Si O O O O O O O Hf O O O O O O Hf Hf Hf O Hf O Hf O O Hf O O O O O O O O O O Hf O O Hf O O O O Hf O Hf Hf O O O O Hf O Hf O O Hf O O O Hf Hf O O Hf Hf Hf Hf O Hf Hf O O Hf Nb W W O W O O O O O O O O O O O W W O W O O O O O O O O O Nb O", "tags": "1010001111111110011110001100010101011111001110111010111000000010011100001121121121221222111112221212112112221122111122222121122111112122222122211111111111111111111111111111111", "positions_angstrom": [[5.693, 6.022, 11.555], [4.009, 0.845, 6.001], [0.588, 1.231, 14.791], [4.506, 9.771, 6.116], [3.148, 3.468, 6.468], [2.521, 4.906, 7.065], [2.926, 4.97, 10.019], [9.665, 0.816, 9.574], [8.705, 0.575, 17.498], [9.554, 4.073, 11.121], [9.022, 6.471, 12.794], [8.125, 9.525, 12.797], [1.577, 4.068, 10.214], [5.487, 3.479, 12.843], [8.223, 0.483, 13.482], [4.399, 2.02, 8.361], [7.486, 9.611, 6.308], [4.748, 1.124, 9.709], [1.73, 0.374, 12.573], [3.307, 0.74, 10.397], [6.994, 8.288, 10.921], [7.993, 0.663, 6.166], [10.472, 0.589, 6.551], [8.596, 8.468, 5.893], [4.782, 4.803, 12.173], [10.401, 6.169, 9.959], [9.773, 7.464, 6.449], [3.448, 8.718, 5.405], [9.188, 4.302, 8.578], [3.182, 0.098, 11.891], [3.411, 1.947, 7.064], [9.163, 5.141, 9.96], [0.634, 7.739, 5.56], [0.634, 1.398, 13.173], [2.069, 1.305, 7.722], [3.276, 8.959, 11.775], [10.126, 8.32, 14.557], [8.279, 9.207, 11.225], [0.458, 3.25, 11.061], [8.48, 0.127, 10.429], [2.666, 6.396, 6.357], [0.243, 10.16, 8.946], [9.543, 8.404, 10.69], [4.039, 4.17, 10.867], [0.969, 2.871, 12.566], [9.349, 5.873, 6.376], [5.626, 10.234, 9.707], [2.251, 7.769, 11.309], [1.496, 8.234, 9.955], [8.902, 1.745, 8.444], [5.665, 1.99, 10.736], [9.834, 4.478, 7.09], [2.946, 6.399, 10.794], [5.608, 1.917, 12.358], [0.151, 1.816, 10.364], [1.863, 9.152, 7.245], [10.144, 7.732, 8.026], [6.03, 9.548, 5.535], [9.42, 3.087, 6.285], [0.948, 4.583, 7.239], [9.185, 1.55, 6.844], [3.348, 5.159, 8.422], [6.491, 6.836, 10.406], [7.209, 9.273, 7.87], [2.166, 7.961, 6.131], [7.727, 5.88, 9.993], [0.008, 7.739, 9.599], [6.948, 1.379, 13.087], [1.078, 0.036, 7.606], [4.611, 9.432, 7.714], [5.838, 8.989, 8.668], [5.655, 7.423, 9.057], [2.332, 7.037, 16.007], [2.628, 4.009, 16.101], [1.794, 4.321, 25.543], [5.316, 2.615, 15.993], [3.258, 9.843, 16.882], [4.233, 0.812, 25.593], [1.982, 8.326, 17.509], [8.562, 4.707, 18.307], [1.829, 2.574, 23.586], [8.331, 4.012, 20.988], [1.793, 0.821, 25.539], [7.046, 7.815, 25.544], [3.58, 1.769, 18.005], [5.671, 4.315, 24.07], [0.422, 4.318, 24.067], [8.339, 6.064, 25.167], [7.144, 8.756, 17.105], [7.088, 2.522, 21.497], [9.072, 6.392, 20.613], [2.043, 5.824, 21.537], [1.216, 5.407, 14.098], [4.236, 4.314, 25.594], [5.67, 0.813, 24.07], [9.484, 0.817, 25.595], [3.122, 1.431, 15.182], [1.831, 9.566, 23.585], [1.306, 9.201, 19.597], [9.486, 4.316, 25.593], [0.923, 6.029, 19.919], [0.976, 7.857, 21.814], [9.802, 2.569, 23.777], [2.949, 1.16, 20.708], [0.816, 3.049, 19.707], [8.337, 9.564, 25.169], [9.807, 9.569, 23.78], [4.554, 2.564, 23.78], [7.371, 9.731, 21.427], [8.953, 8.944, 20.475], [7.081, 6.066, 23.584], [9.805, 6.066, 23.774], [3.133, 4.025, 21.513], [4.697, 4.538, 20.138], [8.255, 1.004, 21.22], [9.944, 4.589, 19.823], [8.336, 2.566, 25.17], [4.556, 9.563, 23.777], [7.082, 9.56, 23.586], [7.045, 4.318, 25.54], [1.795, 7.814, 25.537], [4.788, 0.697, 19.98], [1.832, 6.062, 23.581], [2.074, 3.294, 17.916], [5.534, 2.575, 20.151], [4.556, 6.064, 23.777], [0.42, 0.819, 24.07], [6.342, 7.802, 21.881], [5.946, 4.41, 21.957], [0.54, 4.336, 21.945], [1.961, 9.776, 21.395], [1.688, 2.57, 21.445], [9.487, 7.814, 25.59], [5.77, 0.735, 21.893], [0.422, 7.815, 24.065], [5.674, 7.813, 24.07], [3.086, 6.063, 25.166], [3.086, 2.565, 25.168], [4.236, 7.813, 25.594], [7.292, 5.965, 21.453], [3.087, 9.562, 25.168], [7.079, 2.564, 23.587], [7.042, 0.814, 25.54], [4.87, 7.849, 19.999], [2.817, 5.497, 15.013], [4.125, 0.862, 16.419], [9.337, 4.517, 16.632], [0.727, 0.81, 21.978], [10.248, 0.789, 16.379], [6.114, 9.551, 19.872], [9.571, 1.126, 12.857], [9.681, 5.807, 15.454], [5.885, 0.634, 17.961], [1.193, 7.454, 12.492], [3.832, 6.43, 21.0], [0.791, 1.673, 17.471], [3.582, 7.78, 18.54], [5.65, 0.057, 15.527], [7.431, 4.594, 15.981], [0.411, 4.529, 17.631], [7.082, 10.41, 16.759], [10.397, 6.832, 13.752], [4.389, 0.854, 12.715], [5.753, 4.265, 16.479], [3.847, 5.402, 13.361], [6.085, 6.122, 19.878], [5.668, 4.277, 18.216], [8.364, 0.347, 15.13], [3.84, 9.359, 20.914], [0.046, 7.623, 18.119], [3.157, 4.504, 18.935], [0.517, 9.74, 16.639], [4.78, 5.601, 15.837], [10.353, 7.837, 19.919], [9.438, 2.859, 16.044]]}, "structure_after_r2SCAN": {"cell_angstrom": [10.5, 10.5, 31.0], "elements": "O O O Si O Si Si Si O O O O O O Si O Si Si O O O O O O Si O Si O O Si Si Si O Si O O O Si Si O O O O O O O O Si O O O Si O Si O O O O O O Si O Si O Si O Si O Si O Si O O O O O O O Hf O O O O O O Hf Hf Hf O Hf O Hf O O Hf O O O O O O O O O O Hf O O Hf O O O O Hf O Hf Hf O O O O Hf O Hf O O Hf O O O Hf Hf O O Hf Hf Hf Hf O Hf Hf O O Hf Nb W W O W O O O O O O O O O O O W W O W O O O O O O O O O Nb O", "tags": "1010001111111110011110001100010101011111001110111010111000000010011100001121121121221222111112221212112112221122111122222121122111112122222122211111111111111111111111111111111", "positions_angstrom": [[5.854, 5.983, 11.472], [4.009, 0.845, 6.001], [0.996, 1.477, 14.792], [4.506, 9.771, 6.116], [3.148, 3.468, 6.468], [2.521, 4.906, 7.065], [2.991, 4.978, 10.019], [9.694, 0.839, 9.57], [9.247, 0.895, 17.457], [9.636, 4.119, 11.12], [9.318, 6.652, 13.109], [8.26, 9.539, 12.817], [1.645, 4.084, 10.188], [5.694, 3.462, 12.754], [8.507, 0.51, 13.443], [4.399, 2.02, 8.361], [7.486, 9.611, 6.308], [4.85, 1.17, 9.685], [2.08, 0.429, 12.677], [3.437, 0.86, 10.449], [7.065, 8.317, 10.914], [7.993, 0.663, 6.166], [10.472, 0.589, 6.551], [8.596, 8.468, 5.893], [4.966, 4.773, 12.102], [10.521, 6.174, 9.93], [9.773, 7.464, 6.449], [3.448, 8.718, 5.405], [9.188, 4.302, 8.578], [3.459, 0.115, 11.887], [3.411, 1.947, 7.064], [9.259, 5.171, 9.935], [0.634, 7.739, 5.56], [0.933, 1.442, 13.165], [2.069, 1.305, 7.722], [3.486, 8.986, 11.663], [10.523, 8.712, 14.557], [8.37, 9.208, 11.238], [0.529, 3.271, 11.029], [8.542, 0.134, 10.457], [2.666, 6.396, 6.357], [0.243, 10.16, 8.946], [9.63, 8.388, 10.712], [4.113, 4.169, 10.859], [1.118, 2.911, 12.508], [9.349, 5.873, 6.376], [5.651, 10.234, 9.704], [2.408, 7.83, 11.232], [1.584, 8.258, 9.908], [8.902, 1.745, 8.444], [5.869, 2.023, 10.635], [9.834, 4.478, 7.09], [3.048, 6.416, 10.777], [5.906, 1.914, 12.258], [0.192, 1.848, 10.332], [1.863, 9.152, 7.245], [10.144, 7.732, 8.026], [6.03, 9.548, 5.535], [9.42, 3.087, 6.285], [0.948, 4.583, 7.239], [9.185, 1.55, 6.844], [3.348, 5.159, 8.422], [6.585, 6.872, 10.352], [7.209, 9.273, 7.87], [2.166, 7.961, 6.131], [7.87, 5.99, 9.946], [0.083, 7.754, 9.583], [7.303, 1.477, 12.959], [1.078, 0.036, 7.606], [4.611, 9.432, 7.714], [5.838, 8.989, 8.668], [5.655, 7.423, 9.057], [3.068, 7.413, 16.023], [3.228, 4.354, 16.142], [2.784, 4.656, 25.555], [6.006, 2.894, 15.918], [3.816, 10.257, 16.807], [5.223, 1.147, 25.605], [2.791, 8.683, 17.516], [9.22, 4.954, 18.441], [2.819, 2.909, 23.599], [9.248, 4.354, 21.08], [2.783, 1.156, 25.552], [8.036, 8.15, 25.556], [4.213, 2.202, 17.831], [6.661, 4.65, 24.082], [1.412, 4.652, 24.08], [9.329, 6.399, 25.18], [7.711, 9.01, 17.077], [7.998, 2.865, 21.495], [9.934, 6.725, 20.597], [2.969, 6.15, 21.539], [1.65, 5.769, 14.3], [5.226, 4.649, 25.606], [6.66, 1.148, 24.083], [10.474, 1.152, 25.608], [3.703, 1.804, 15.046], [2.821, 9.9, 23.598], [2.22, 9.517, 19.618], [10.476, 4.651, 25.605], [1.8, 6.358, 19.958], [1.935, 8.183, 21.844], [10.792, 2.904, 23.79], [3.864, 1.489, 20.661], [1.621, 3.341, 19.774], [9.327, 9.898, 25.181], [10.797, 9.904, 23.792], [5.544, 2.898, 23.792], [8.308, 10.065, 21.443], [9.917, 9.277, 20.616], [8.071, 6.401, 23.596], [10.795, 6.401, 23.786], [4.067, 4.352, 21.55], [5.558, 4.855, 20.109], [9.156, 1.349, 21.201], [10.789, 4.923, 19.848], [9.326, 2.901, 25.183], [5.546, 9.898, 23.79], [8.072, 9.895, 23.599], [8.035, 4.653, 25.552], [2.785, 8.149, 25.549], [5.726, 1.001, 20.028], [2.822, 6.397, 23.593], [2.768, 3.644, 17.964], [6.454, 2.907, 20.126], [5.546, 6.398, 23.79], [1.41, 1.154, 24.082], [7.249, 8.129, 21.899], [6.845, 4.746, 21.959], [1.489, 4.67, 21.971], [2.904, 10.109, 21.39], [2.623, 2.904, 21.448], [10.477, 8.149, 25.602], [6.698, 1.078, 21.917], [1.412, 8.15, 24.077], [6.664, 8.148, 24.083], [4.077, 6.398, 25.178], [4.076, 2.9, 25.181], [5.226, 8.148, 25.606], [8.165, 6.3, 21.447], [4.077, 9.897, 25.18], [8.069, 2.899, 23.6], [8.033, 1.149, 25.552], [5.787, 8.181, 19.932], [3.333, 5.807, 15.021], [4.701, 1.255, 16.296], [9.955, 4.856, 16.763], [1.693, 1.143, 22.005], [10.861, 1.1, 16.468], [7.075, 9.871, 19.883], [9.926, 0.987, 12.847], [10.24, 6.288, 15.732], [6.468, 0.91, 17.97], [1.408, 7.6, 12.479], [4.727, 6.769, 20.931], [1.424, 2.021, 17.501], [4.478, 8.206, 18.499], [6.17, 0.292, 15.514], [8.099, 4.914, 15.989], [1.069, 4.877, 17.755], [7.625, 10.664, 16.72], [10.752, 7.137, 13.908], [4.766, 0.771, 12.645], [6.398, 4.573, 16.377], [4.15, 5.453, 13.327], [6.977, 6.439, 19.854], [6.304, 4.653, 18.119], [8.701, 0.52, 15.082], [4.781, 9.684, 20.917], [0.864, 7.954, 18.179], [3.912, 4.783, 19.024], [1.13, 10.059, 16.727], [5.418, 5.848, 15.648], [11.268, 8.152, 19.972], [10.097, 3.224, 16.117]]}, "run_times": ["melt and quench of 2 cells with the learned potential PET-MAD, 64 runs (175 atoms): 2,221 to 6,387 s each on 4 vCPUs (AMD EPYC, Intel Xeon).", "r²SCAN relaxation, 128 runs (175 atoms): 112 to 1,471 s each on 16 vCPUs (AMD EPYC, Intel Xeon).", "HSE06 single point, 4 runs (175 atoms): 628 to 1,194 s each on 16 vCPUs (AMD EPYC, Intel Xeon)."]}